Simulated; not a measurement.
{"property": "adsorption energy", "adsorbate": "benzotriazole", "adsorbate_name": "benzotriazole", "adsorbate_formula": "C6H5N3", "surface": "bare α-MoO₃(010)", "series": ["Adsorption of aromatic rings on bare α-MoO₃(010), changing the ring", "Adsorption of benzotriazole on bare oxides, changing the oxide"], "definition": "The energy of the slab with one adsorbate, less those of the relaxed clean slab and the free adsorbate, so that a negative one means binding. It has no zero-point, thermal or spin–orbit term.", "method": "Plane-wave PAW DFT, with a dipole correction and Gaussian smearing of 0.01 eV, extrapolated to none. r²SCAN+rVV10 relaxed the slabs at a cutoff of 570 eV with a shifted 2×2 mesh. rev-vdW-DF2, RPBE-D3 and HSE06-D3 are self-consistent single points on those structures, at 510 eV. D3 is the dftd3 library's, with zero damping for RPBE and Becke–Johnson damping for HSE06. The free adsorbate is in a box, at Γ, relaxed from a conformer that the learned potential OrbMol chose. The DFT code's cutoffs are the middle of a smooth edge, and its single points have its search for lower electronic states. The slab's runs have no spin, and that with the adsorbate was tested for a magnetic state. This state may have a partly filled band, so it and the clean slab also had single points with a shifted 4×4 mesh. Those move its energy in r²SCAN+rVV10 only by 0.00 eV, and the first mesh's values are kept.", "slab": "The slab was cut from the bulk crystal, with one double layer of octahedra, of which the lower Mo and two in three of their O are held. Its cell has 54 O and 18 Mo, and one adsorbate on one side, which is 0.77 per nm².", "search": "The learned potential PET-MAD with D3 and another learned potential proposed poses from 240 starts and 64 further moves. DFT took a few steps in 10 trials, and went on to relax 4. The search was for the whole molecule, and didn't look for its reactions, whose products may lie much lower. Starts were put in contact, so a barrier may lie between the gas and a structure here.", "known_errors": "Against 25 measured energies of small molecules on bare MgO, TiO₂ and ZnO, r²SCAN+rVV10 passed our check. It missed them by 0.12 eV on average (20% of their mean), always binding too strongly, and changes between like cases by 0.08 eV (23%). The other methods' errors in the energies were 9% in rev-vdW-DF2, 17% in RPBE-D3, 24% in HSE06-D3 and 19% in ωB97M-V. In 76 adsorptions of molecules on silicon and, less often, its oxide and nitride, mostly weak ones, the mean differences from our values corrected to CCSD(T) were 8% (0.05 eV) for r²SCAN+rVV10, 10% for rev-vdW-DF2, 12% for ωB97M-V, 15% for RPBE-D3 and 17% for HSE06-D3. In 70 random cases, two searches that were at least as thorough as this one differed by over 0.05 eV in five (by up to 1.2 eV, or about 50%), and in a sixth only one of them found a minimum with the molecule whole. So a lower structure is missed in a few per cent or more. In 25 cases, 1.3 to 2 times the area moved the energy by 0.02 eV on average (1%), and 0.19 at most. In 27 cases on nine crystalline faces, a slab half as thick again moved it by 0.01 eV on average (1%) and 0.08 at most, but on rutile TiO₂(110) the thickness moved it by up to 0.3 eV (12%).", "notes": ["The face's indices are those of the setting Pbnm. The slab is one sheet, which is too thin for a step that removes Mo."], "doubts": ["Some of these results are doubtful; see the notes after them."], "adsorption_energy_eV": {"r²SCAN+rVV10": -0.46, "rev-vdW-DF2": -0.38, "RPBE-D3": -0.43, "HSE06-D3": -0.49}, "agreement": "The 4 functionals agree on the sign. They span 0.11 eV, or 24% of r²SCAN+rVV10's value.", "in_r²SCAN+rVV10": {"geometry": {"about": "A bond here is a distance within 0.4 Å of the sum of two covalent radii, or 0.3 Å with H.", "binding": "No atom of it is within bonding distance of the surface, and it has no ordinary hydrogen bond.", "pair_that_comes_nearest_to_a_bond_ang": {"adsorbate H to surface O": 2.47}, "height_of_its_lowest_N_over_the_outermost_O_ang": 2.13, "largest_move_in_the_slab_but_for_H_ang": {"O": 0.07}, "shortest_distance_to_its_periodic_images_ang": 5.55}, "parts_of_the_energy_eV": {"straining_the_slab": 0.01, "straining_the_adsorbate": 0.0, "between_its_periodic_images_without_the_slab": -0.02, "joining_the_two_in_those_shapes": -0.45}, "rVV10's_term_within_the_whole_eV": -0.31, "bader_charges_e": {"net_on_the_adsorbate's_atoms": 0.07}, "dipole_of_the_free_adsorbate_debye": 4.06, "shift_of_the_vacuum_level_on_adsorption_eV": 0.03, "structure": {"about": "In Å, from the slab's nearest atom, with z along the outward normal.", "cell_ang": [[11.036, 0.0, 0.0], [0.0, 11.71, 0.0], [0.0, 0.0, 27.0]], "adsorbate": ["C 1.37 -4.28 3.01", "C 1.85 -3.02 2.60", "C 1.01 -1.98 2.27", "C -0.36 -2.24 2.37", "N -1.49 -1.53 2.12", "N -2.60 -2.28 2.37", "N -2.23 -3.45 2.77", "C -0.85 -3.49 2.79", "C 0.02 -4.53 3.12", "H 2.08 -5.06 3.25", "H 2.92 -2.87 2.54", "H 1.39 -1.02 1.97", "H -1.60 -0.59 1.79", "H -0.37 -5.49 3.44"], "nearest_atoms_of_the_slab": ["O 0.00 0.00 0.00", "O -3.58 -0.02 0.01", "O 3.73 -3.97 -0.01", "O 0.07 -3.99 -0.02", "O -3.66 -3.98 -0.01", "O 3.70 -0.05 0.01", "Mo 0.04 0.12 -1.67", "O -1.79 -0.18 -2.21", "Mo -3.63 0.11 -1.65", "O 0.04 -2.05 -1.85"]}}, "orbital_levels_from_the_vacuum_eV": {"about": "A thin slab's edges differ from a thick crystal's, and may be those of either face. An empty level within 1.2 eV of the vacuum is left out.", "r²SCAN+rVV10": {"clean_slab_over_the_whole_zone": {"highest_filled": -8.9, "lowest_empty": -6.58}, "free_adsorbate": {"highest_filled": -6.32, "lowest_empty": -2.14}, "clean_slab_on_the_mesh": {"highest_filled": -9.01, "lowest_empty": -6.4}, "with_the_adsorbate_on_the_mesh": {"highest_filled": -6.53, "lowest_empty": -6.43, "shares_of_those_on_the_adsorbate": [0.97, 0.01]}}, "HSE06": {"clean_slab_over_the_whole_zone": {"highest_filled": -9.62, "lowest_empty": -6.35}, "free_adsorbate": {"highest_filled": -6.76, "lowest_empty": -1.8}, "clean_slab_on_the_mesh": {"highest_filled": -9.74, "lowest_empty": -6.15}, "with_the_adsorbate_on_the_mesh": {"highest_filled": -6.91, "lowest_empty": -6.28, "shares_of_those_on_the_adsorbate": [0.98, 0.0]}}}, "notes_on_the_results": {"doubts": ["With the adsorbate the slab has little or no gap in r²SCAN+rVV10, so the energy may depend more than usual on the cell, the mesh and the functional."]}, "runs_below": "They are those on the slab with its adsorbate, and any that ran out of memory. The references' had like inputs, and are left out with their warnings. The first steps were stopped after six on purpose, which the DFT code can call a failure.", "run_times": ["relaxations with a learned potential, and not DFT (86 atoms): 45 s on one shared H100.", "search for poses with the learned potential PET-MAD-S 1.6.0 and D3 (86 atoms): 1,005 s on 16 vCPUs (Intel Xeon).", "r²SCAN+rVV10 first steps from several poses in the DFT code, 3 runs (86 atoms): 663 to 1,332 s each on 8 vCPUs (Intel Xeon).", "r²SCAN+rVV10 relaxation, 4 runs (86 atoms): 962 to 2,012 s each on 8 vCPUs (Intel Xeon).", "r²SCAN+rVV10 single point, 2 runs (86 atoms): 1,360 to 1,591 s each on 8 vCPUs (Intel Xeon).", "rev-vdW-DF2 and RPBE single points (86 atoms): 117 s on 8 vCPUs (AMD EPYC).", "run in the DFT code that needed more memory: 591 s on 8 vCPUs (AMD EPYC).", "HSE06 single point (86 atoms): 471 s on 16 vCPUs (AMD EPYC).", "r²SCAN+rVV10 single point (86 atoms): 179 s on 16 vCPUs (AMD EPYC)."]}